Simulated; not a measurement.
{"formula": "Cu4W3MoO16", "space_group": "P1", "property": "refractive index and optical absorption", "method": {"name": "r²SCAN by independent particles, moved to HSE06's gap, without excitons, local fields, phonons or spin–orbit coupling", "program": "dft", "known_error": "We have no test on magnets, and in our tests on 54 other crystals with direct gaps over 1.2 eV, it missed the refractive index measured below the gap by 3% on average."}, "notes": ["The onsets share the error of HSE06's gap. In our tests on nine magnetic oxides of copper, HSE06's gap was always wider than the measured one, by 1.4 eV on average.", "The remaining notes are on the crystal's structure and ground state.", "r²SCAN can choose the wrong magnetic order, or give one to a crystal that really has none."], "caution": "Some of these results are doubtful; see the notes after them.", "structure": {"cell": {"a": 4.87, "b": 6.987, "c": 8.051, "alpha": 102.51, "beta": 93.27, "gamma": 90.29}, "sites": [["Cu", "1a", 0, 0, 0], ["Cu", "1a", 0.003, 0.499, 0.4964], ["Cu", "1a", 0.4955, 0.8369, 0.1461], ["Cu", "1a", 0.4967, 0.3374, 0.6446], ["W", "1a", -0.0064, 0.9919, 0.4745], ["W", "1a", 0.5037, 0.8444, 0.6709], ["W", "1a", 0.5045, 0.3455, 0.1725], ["Mo", "1a", -0.0068, 0.4924, 0.9719], ["O", "1a", 0.1522, 0.241, 0.5148], ["O", "1a", 0.1505, 0.7405, 0.0158], ["O", "1a", 0.1969, 0.9827, 0.7258], ["O", "1a", 0.198, 0.4817, 0.2283], ["O", "1a", 0.2955, 0.3543, 0.92], ["O", "1a", 0.3008, 0.854, 0.4202], ["O", "1a", 0.3447, 0.0952, 0.1301], ["O", "1a", 0.3447, 0.5952, 0.6308], ["O", "1a", 0.6784, 0.3671, 0.3756], ["O", "1a", 0.6737, 0.5848, 0.1188], ["O", "1a", 0.6784, 0.8682, 0.8737], ["O", "1a", 0.6773, 0.0861, 0.6193], ["O", "1a", 0.8185, 0.2507, 0.0266], ["O", "1a", 0.82, 0.7507, 0.5265], ["O", "1a", 0.817, 0.4684, 0.7718], ["O", "1a", 0.8191, 0.9673, 0.2717]], "relaxed_in": "r²SCAN", "starting_structure": "a calculated one from the Materials Project"}, "values": {"refractive_index_at_long_wavelengths": 2.29, "electronic_permittivity": 5.25, "refractive_index_at_589_nm": 2.38, "refractive_index_at_589_nm_by_polarisation": {"at 24° from c": 2.16, "at 27° from a": 2.44, "nearly perpendicular to the ac plane": 2.53}, "birefringence_at_long_wavelengths": 0.302, "birefringence_at_589_nm": 0.368, "abbe_number": 18, "onset_of_direct_absorption_at_1_per_μm_eV": 3.48, "onset_above_band_gap_eV": 0.08, "onset_of_direct_absorption_at_10_per_μm_eV": 3.8, "direct_absorption_at_589_nm_per_μm": 0, "efficiency_of_an_ideal_solar_cell_0.5_μm_thick_by_direct_absorption_percent": 1.3}, "ground_state": {"method": "r²SCAN", "program": "dft", "energy_above_hull_meV_per_atom": 4, "magnetic_order": "antiferromagnetic"}, "notes_on_the_results": {"notes": ["Every transition is moved up by 2.21 eV, which makes the least direct gap 3.48 eV, as in HSE06. The band gap in HSE06 is 3.40 eV, and without phonons nothing is absorbed between the two. The calculated cell, of 48 atoms, is nearly 4 copies of a smaller one, whose bands it folds together, so the least direct gap here may be an indirect gap of that smaller cell.", "The transition across r²SCAN's least direct gap is weak: its Kane energy 2|p|²/m is 0.04 eV, as a mean over polarisations. The first transition at that point whose mean Kane energy is 1 eV or more lies 2.24 eV higher.", "Some polarisation reaches 1 per μm at 3.48 eV, and at 3.59 eV all of them do, a spread of 0.11 eV. The first polarisation lies at 27° from b and the last at 12° from c, 84° apart.", "Up to 10 eV, the mean ε₂, smoothed by 0.1 eV, has peaks of 3.6 at 4.0 eV and 6.8 at 6.7 eV.", "The shift exceeds the gap that it corrects, so the strength of the absorption near the edge is uncertain. Where that absorption is strong, the index is uncertain too, even at long wavelengths. In a magnet one shift for all transitions is crude, and those within an ion's own shell, which colour many such crystals, are missing. If p, d or f levels of W form a band edge, spin–orbit coupling mixes them, which can brighten a weak or forbidden transition, though not one that parity forbids, and can shrink the spread between polarisations.", "The remaining notes are on the crystal's structure and ground state.", "Without a U, the gap in r²SCAN of a compound with moments on an open d shell can be several times too narrow."]}, "run_times": {"this_property": ["HSE06 single point with band energies (48 atoms, 18 k-points, bands at 7 k-points, spin-polarised): 2.4 min on 32 vCPUs (AMD EPYC).", "r²SCAN single point with independent-particle optics (48 atoms, 96 k-points, 392 bands, k·p interpolation between the k-points, spin-polarised): 9.2 min on 16 vCPUs (AMD EPYC).", "r²SCAN single point with independent-particle optics (48 atoms, 96 k-points, 1 k-point for the optics, 99 empty bands, spin-polarised): 4.5 min on 16 vCPUs (AMD EPYC).", "Together these used 4.9 vCPU-hours."]}}